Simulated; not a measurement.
{"material": "amorphous Nb₀.₈Mg₀.₂O₁.₈₉N₀.₂₁ on 4H-SiC", "family": "amorphous insulators on GaN and silicon carbide", "design": {"channel": "4H-SiC", "host": "Nb", "guest": "Mg", "share": 0.2, "nitrogen": 0.1}, "what": "one periodic stack of amorphous Nb₀.₈Mg₀.₂O₁.₈₉N₀.₂₁ and 4H-SiC(0001), with two interfaces", "formula": "Mg6Nb24C120H24N8O66Si120", "method": "Quenched from the melt with the learned potential PET-MAD, and partly relaxed in r²SCAN with the channel's inner planes held. The barriers use this stack's line-up, HSE06 edges for the channel, and dielectric-dependent PBE0 edges for the vibrating glass. The channel is two mirrored halves, whose backs are capped with hydrogen and face each other across a gap.", "check_against_measurements": {"summary": "Barriers for holes were compared with 18 photoemission values from three groups, mostly of simple oxides on GaN. A change of insulator within one group's values was 0.63 eV off, against 1.03 eV for predicting no change, but among the metal oxides alone it was hardly better than predicting no change. Barriers for electrons failed the same check (1.6 eV off, no better than no change), and oxynitrides, the interface's own dipole and the other properties are unchecked.", "properties": {"barrier for holes": {"bar": "missed, with an error in a change of 0.63 eV, where 0.5 was allowed and predicting no change gives 1.03", "least_change_taken_as_resolved": "0.65 eV"}}, "failed": {"barrier for electrons": "an error in a change of 1.63 eV, against a bar of 0.50 and 1.60 for predicting no change"}}, "known_limit": "Against 12 measured cases on GaN and SiC, ten of this method's conduction edges were within about 0.8 eV, as often high as low. MgO's was about 3 eV too low, and that of an oxide of Al and Ti 1.5 eV too high. So a change in the barrier for electrons between insulators was no better than predicting none.", "caveats": ["By our own rule, a cell is partly crystallised if its cations' strongest Bragg peak is over half a perfect crystal's. Glassy ones have 0.15 to 0.4 of it, and some lie between.", "The hybrid's gaps of these glasses can miss those of real films by about 2 eV either way. Silica's is 9.9 eV against a measured 8.9 (Afanas'ev and Stesmans, 2000), and MgO's barriers on GaN are 2.3 eV for holes and 0.1 for electrons, against a measured 1.2 and 2.8 (Supardan and colleagues, 2019)."], "quench_ps": 13.8, "partly_crystallised": false, "strongest_bragg_peak_of_the_cations": 0.358, "barriers_ev": {"electrons": -0.844, "holes": 2.462}, "r2scan_gap_at_one_k_point_ev": 1.065, "largest_force_left_ev_angstrom": 0.115, "structure_from_learned_potential": {"lattice_angstrom": [[9.228, 5.328, 0.0], [-9.228, 5.328, 0.0], [0.0, 0.0, 46.399]], "sites_fractional": [["Si", 0.9984, 0.4983, 0.593], ["Si", 0.1633, 0.8389, 0.5934], ["Si", 0.9992, 0.0012, 0.5898], ["Si", 0.1659, 0.3342, 0.5905], ["Si", 0.3333, 0.6681, 0.5907], ["Si", 0.3333, 0.1677, 0.5906], ["Si", 0.4997, 0.502, 0.59], ["Si", 0.6662, 0.8359, 0.59], ["Si", 0.5007, 0.0037, 0.5906], ["Si", 0.6665, 0.3355, 0.5911], ["Si", 0.8322, 0.6652, 0.5906], ["Si", 0.8343, 0.1699, 0.5887], ["C", 0.1655, 0.67, 0.5794], ["C", 0.3325, 0.0008, 0.5777], ["C", 0.1673, 0.1674, 0.5769], ["C", 0.3332, 0.5016, 0.5769], ["C", 0.4993, 0.8359, 0.577], ["C", 0.4997, 0.3348, 0.5771], ["C", 0.6669, 0.6688, 0.5771], ["C", 0.8326, 0.0012, 0.5766], ["C", 0.6665, 0.1697, 0.5768], ["C", 0.8331, 0.4999, 0.5774], ["C", 0.9974, 0.8329, 0.5773], ["C", 0.0009, 0.3349, 0.5765], ["Si", 0.1661, 0.6675, 0.5377], ["Si", 0.3328, 0.9996, 0.5369], ["Si", 0.1669, 0.1669, 0.5364], ["Si", 0.3331, 0.5002, 0.5364], ["Si", 0.4996, 0.8337, 0.5364], ["Si", 0.4999, 0.3335, 0.5365], ["Si", 0.6668, 0.667, 0.5364], ["Si", 0.8333, 0.0, 0.5361], ["Si", 0.6665, 0.1675, 0.5362], ["Si", 0.8335, 0.4998, 0.5368], ["Si", 0.9997, 0.8328, 0.5367], ["Si", 0.0003, 0.334, 0.5364], ["C", 0.1667, 0.5, 0.5229], ["C", 0.3333, 0.8333, 0.5229], ["C", 0.1667, 1.0, 0.5229], ["C", 0.3333, 0.3333, 0.5229], ["C", 0.5, 0.6667, 0.5229], ["C", 0.5, 0.1667, 0.5229], ["C", 0.6667, 0.5, 0.5229], ["C", 0.8333, 0.8333, 0.5229], ["C", 0.6667, 1.0, 0.5229], ["C", 0.8333, 0.3333, 0.5229], ["C", 0.0, 0.6667, 0.5229], ["C", 0.0, 0.1667, 0.5229], ["Si", 0.1667, 0.5, 0.4821], ["Si", 0.3333, 0.8333, 0.4821], ["Si", 0.1667, 1.0, 0.4821], ["Si", 0.3333, 0.3333, 0.4821], ["Si", 0.5, 0.6667, 0.4821], ["Si", 0.5, 0.1667, 0.4821], ["Si", 0.6667, 0.5, 0.4821], ["Si", 0.8333, 0.8333, 0.4821], ["Si", 0.6667, 1.0, 0.4821], ["Si", 0.8333, 0.3333, 0.4821], ["Si", 0.0, 0.6667, 0.4821], ["Si", 0.0, 0.1667, 0.4821], ["C", 0.1667, 0.6667, 0.4685], ["C", 0.3333, 0.0, 0.4685], ["C", 0.1667, 0.1667, 0.4685], ["C", 0.3333, 0.5, 0.4685], ["C", 0.5, 0.8333, 0.4685], ["C", 0.5, 0.3333, 0.4685], ["C", 0.6667, 0.6667, 0.4685], ["C", 0.8333, 0.0, 0.4685], ["C", 0.6667, 0.1667, 0.4685], ["C", 0.8333, 0.5, 0.4685], ["C", 0.0, 0.8333, 0.4685], ["C", 0.0, 0.3333, 0.4685], ["Si", 0.1667, 0.6667, 0.4278], ["Si", 0.3333, 0.0, 0.4278], ["Si", 0.1667, 0.1667, 0.4278], ["Si", 0.3333, 0.5, 0.4278], ["Si", 0.5, 0.8333, 0.4278], ["Si", 0.5, 0.3333, 0.4278], ["Si", 0.6667, 0.6667, 0.4278], ["Si", 0.8333, 0.0, 0.4278], ["Si", 0.6667, 0.1667, 0.4278], ["Si", 0.8333, 0.5, 0.4278], ["Si", 0.0, 0.8333, 0.4278], ["Si", 0.0, 0.3333, 0.4278], ["C", 1.0, 0.5, 0.4144], ["C", 0.1667, 0.8333, 0.4144], ["C", 0.0, 0.0, 0.4144], ["C", 0.1667, 0.3333, 0.4144], ["C", 0.3333, 0.6667, 0.4144], ["C", 0.3333, 0.1667, 0.4144], ["C", 0.5, 0.5, 0.4144], ["C", 0.6667, 0.8333, 0.4144], ["C", 0.5, 1.0, 0.4144], ["C", 0.6667, 0.3333, 0.4144], ["C", 0.8333, 0.6667, 0.4144], ["C", 0.8333, 0.1667, 0.4144], ["Si", 1.0, 0.5, 0.3736], ["Si", 0.1667, 0.8333, 0.3736], ["Si", 0.0, 0.0, 0.3736], ["Si", 0.1667, 0.3333, 0.3736], ["Si", 0.3333, 0.6667, 0.3736], ["Si", 0.3333, 0.1667, 0.3736], ["Si", 0.5, 0.5, 0.3736], ["Si", 0.6667, 0.8333, 0.3736], ["Si", 0.5, 1.0, 0.3736], ["Si", 0.6667, 0.3333, 0.3736], ["Si", 0.8333, 0.6667, 0.3736], ["Si", 0.8333, 0.1667, 0.3736], ["C", 0.1667, 0.6667, 0.36], ["C", 0.3333, 0.0, 0.36], ["C", 0.1667, 0.1667, 0.36], ["C", 0.3333, 0.5, 0.36], ["C", 0.5, 0.8333, 0.36], ["C", 0.5, 0.3333, 0.36], ["C", 0.6667, 0.6667, 0.36], ["C", 0.8333, 0.0, 0.36], ["C", 0.6667, 0.1667, 0.36], ["C", 0.8333, 0.5, 0.36], ["C", 0.0, 0.8333, 0.36], ["C", 0.0, 0.3333, 0.36], ["H", 0.1667, 0.6667, 0.3369], ["H", 0.3333, 0.0, 0.3369], ["H", 0.1667, 0.1667, 0.3369], ["H", 0.3333, 0.5, 0.3369], ["H", 0.5, 0.8333, 0.3369], ["H", 0.5, 0.3333, 0.3369], ["H", 0.6667, 0.6667, 0.3369], ["H", 0.8333, 0.0, 0.3369], ["H", 0.6667, 0.1667, 0.3369], ["H", 0.8333, 0.5, 0.3369], ["H", 0.0, 0.8333, 0.3369], ["H", 0.0, 0.3333, 0.3369], ["Si", 0.0038, 0.5037, 0.9992], ["Si", 0.1668, 0.835, 0.9993], ["Si", 0.0004, 0.0036, 0.0002], ["Si", 0.17, 0.3351, 0.998], ["Si", 0.3332, 0.6681, 0.9999], ["Si", 0.3338, 0.1686, 0.0007], ["Si", 0.5028, 0.5059, 0.9989], ["Si", 0.6656, 0.8341, 0.0002], ["Si", 0.5019, 0.0012, 0.9999], ["Si", 0.6669, 0.333, 0.9997], ["Si", 0.8326, 0.6701, 0.0003], ["Si", 0.8326, 0.17, 0.9992], ["C", 0.1679, 0.669, 0.0139], ["C", 0.3348, 0.0015, 0.0131], ["C", 0.1672, 0.1679, 0.0136], ["C", 0.3349, 0.5024, 0.0131], ["C", 0.4996, 0.8343, 0.0136], ["C", 0.5016, 0.337, 0.0128], ["C", 0.6673, 0.6694, 0.0142], ["C", 0.8326, 0.0026, 0.0129], ["C", 0.6667, 0.1678, 0.0139], ["C", 0.8342, 0.5018, 0.0124], ["C", 0.0004, 0.8361, 0.0131], ["C", 0.001, 0.3346, 0.0124], ["Si", 0.167, 0.6669, 0.0541], ["Si", 0.3335, 0.9999, 0.054], ["Si", 0.1667, 0.1671, 0.0541], ["Si", 0.3335, 0.5004, 0.0537], ["Si", 0.4997, 0.8332, 0.0542], ["Si", 0.5003, 0.3343, 0.0539], ["Si", 0.6664, 0.667, 0.0543], ["Si", 0.8332, 0.0006, 0.0539], ["Si", 0.6667, 0.1668, 0.0542], ["Si", 0.8336, 0.5002, 0.0537], ["Si", 0.0002, 0.8339, 0.054], ["Si", 0.0004, 0.3336, 0.0535], ["C", 0.1667, 0.5, 0.0677], ["C", 0.3333, 0.8333, 0.0677], ["C", 0.1667, 1.0, 0.0677], ["C", 0.3333, 0.3333, 0.0677], ["C", 0.5, 0.6667, 0.0677], ["C", 0.5, 0.1667, 0.0677], ["C", 0.6667, 0.5, 0.0677], ["C", 0.8333, 0.8333, 0.0677], ["C", 0.6667, 1.0, 0.0677], ["C", 0.8333, 0.3333, 0.0677], ["C", 0.0, 0.6667, 0.0677], ["C", 0.0, 0.1667, 0.0677], ["Si", 0.1667, 0.5, 0.1085], ["Si", 0.3333, 0.8333, 0.1085], ["Si", 0.1667, 1.0, 0.1085], ["Si", 0.3333, 0.3333, 0.1085], ["Si", 0.5, 0.6667, 0.1085], ["Si", 0.5, 0.1667, 0.1085], ["Si", 0.6667, 0.5, 0.1085], ["Si", 0.8333, 0.8333, 0.1085], ["Si", 0.6667, 1.0, 0.1085], ["Si", 0.8333, 0.3333, 0.1085], ["Si", 0.0, 0.6667, 0.1085], ["Si", 0.0, 0.1667, 0.1085], ["C", 0.1667, 0.6667, 0.1221], ["C", 0.3333, 0.0, 0.1221], ["C", 0.1667, 0.1667, 0.1221], ["C", 0.3333, 0.5, 0.1221], ["C", 0.5, 0.8333, 0.1221], ["C", 0.5, 0.3333, 0.1221], ["C", 0.6667, 0.6667, 0.1221], ["C", 0.8333, 0.0, 0.1221], ["C", 0.6667, 0.1667, 0.1221], ["C", 0.8333, 0.5, 0.1221], ["C", 0.0, 0.8333, 0.1221], ["C", 0.0, 0.3333, 0.1221], ["Si", 0.1667, 0.6667, 0.1628], ["Si", 0.3333, 0.0, 0.1628], ["Si", 0.1667, 0.1667, 0.1628], ["Si", 0.3333, 0.5, 0.1628], ["Si", 0.5, 0.8333, 0.1628], ["Si", 0.5, 0.3333, 0.1628], ["Si", 0.6667, 0.6667, 0.1628], ["Si", 0.8333, 0.0, 0.1628], ["Si", 0.6667, 0.1667, 0.1628], ["Si", 0.8333, 0.5, 0.1628], ["Si", 0.0, 0.8333, 0.1628], ["Si", 0.0, 0.3333, 0.1628], ["C", 1.0, 0.5, 0.1762], ["C", 0.1667, 0.8333, 0.1762], ["C", 0.0, 0.0, 0.1762], ["C", 0.1667, 0.3333, 0.1762], ["C", 0.3333, 0.6667, 0.1762], ["C", 0.3333, 0.1667, 0.1762], ["C", 0.5, 0.5, 0.1762], ["C", 0.6667, 0.8333, 0.1762], ["C", 0.5, 1.0, 0.1762], ["C", 0.6667, 0.3333, 0.1762], ["C", 0.8333, 0.6667, 0.1762], ["C", 0.8333, 0.1667, 0.1762], ["Si", 1.0, 0.5, 0.2171], ["Si", 0.1667, 0.8333, 0.2171], ["Si", 0.0, 0.0, 0.2171], ["Si", 0.1667, 0.3333, 0.2171], ["Si", 0.3333, 0.6667, 0.2171], ["Si", 0.3333, 0.1667, 0.2171], ["Si", 0.5, 0.5, 0.2171], ["Si", 0.6667, 0.8333, 0.2171], ["Si", 0.5, 1.0, 0.2171], ["Si", 0.6667, 0.3333, 0.2171], ["Si", 0.8333, 0.6667, 0.2171], ["Si", 0.8333, 0.1667, 0.2171], ["C", 0.1667, 0.6667, 0.2307], ["C", 0.3333, 0.0, 0.2307], ["C", 0.1667, 0.1667, 0.2307], ["C", 0.3333, 0.5, 0.2307], ["C", 0.5, 0.8333, 0.2307], ["C", 0.5, 0.3333, 0.2307], ["C", 0.6667, 0.6667, 0.2307], ["C", 0.8333, 0.0, 0.2307], ["C", 0.6667, 0.1667, 0.2307], ["C", 0.8333, 0.5, 0.2307], ["C", 0.0, 0.8333, 0.2307], ["C", 0.0, 0.3333, 0.2307], ["H", 0.1667, 0.6667, 0.2537], ["H", 0.3333, 0.0, 0.2537], ["H", 0.1667, 0.1667, 0.2537], ["H", 0.3333, 0.5, 0.2537], ["H", 0.5, 0.8333, 0.2537], ["H", 0.5, 0.3333, 0.2537], ["H", 0.6667, 0.6667, 0.2537], ["H", 0.8333, 0.0, 0.2537], ["H", 0.6667, 0.1667, 0.2537], ["H", 0.8333, 0.5, 0.2537], ["H", 0.0, 0.8333, 0.2537], ["H", 0.0, 0.3333, 0.2537], ["O", 0.9962, 0.0143, 0.9648], ["O", 0.6931, 0.5323, 0.913], ["Nb", 0.8819, 0.8224, 0.834], ["O", 0.8453, 0.0246, 0.7839], ["O", 0.8503, 0.1041, 0.6758], ["O", 0.5506, 0.7744, 0.7724], ["O", 0.5159, 0.0002, 0.9644], ["O", 0.7634, 0.9839, 0.7293], ["Nb", 0.3494, 0.1819, 0.9256], ["O", 0.5495, 0.8428, 0.6769], ["O", 0.6288, 0.6323, 0.6749], ["O", 0.5172, 0.6828, 0.9201], ["O", 0.8881, 0.9959, 0.8403], ["Nb", 0.4715, 0.1403, 0.6574], ["O", 0.058, 0.8707, 0.8179], ["O", 0.6041, 0.1105, 0.68], ["O", 0.3552, 0.6679, 0.6258], ["O", 0.5197, 0.18, 0.9155], ["N", 0.0153, 0.66, 0.907], ["O", 0.4208, 0.927, 0.7327], ["O", 0.9734, 0.5904, 0.8092], ["O", 0.8062, 0.54, 0.6943], ["O", 0.9545, 0.8626, 0.7499], ["Nb", 0.358, 0.6185, 0.7737], ["Nb", 0.8497, 0.5478, 0.8894], ["O", 0.3473, 0.3743, 0.7219], ["O", 0.6484, 0.016, 0.9173], ["N", 0.9415, 0.8739, 0.6817], ["O", 0.8314, 0.6766, 0.8614], ["O", 0.3014, 0.0139, 0.6756], ["Nb", 0.982, 0.0283, 0.9247], ["O", 0.3366, 0.1703, 0.6264], ["O", 0.179, 0.8108, 0.7713], ["Nb", 0.1481, 0.6818, 0.9394], ["O", 0.9837, 0.188, 0.9038], ["O", 0.3337, 0.674, 0.9638], ["O", 0.8375, 0.3444, 0.9101], ["O", 0.0007, 0.0042, 0.6249], ["Mg", 0.2394, 0.2433, 0.7582], ["O", 0.1667, 0.3339, 0.6253], ["O", 0.8129, 0.6422, 0.6261], ["O", 0.3369, 0.1673, 0.9654], ["N", 0.5213, 0.0257, 0.6278], ["Nb", 0.9856, 0.7298, 0.7846], ["Nb", 0.1079, 0.9879, 0.6566], ["O", 0.2715, 0.0929, 0.7436], ["Nb", 0.0235, 0.3734, 0.8897], ["O", 0.3951, 0.4704, 0.7732], ["O", 0.3287, 0.5116, 0.6745], ["O", 0.0378, 0.3646, 0.6904], ["O", 0.9704, 0.3296, 0.7978], ["O", 0.1705, 0.5334, 0.8608], ["Mg", 0.0038, 0.328, 0.6472], ["O", 0.1449, 0.1956, 0.7968], ["N", 0.5098, 0.5113, 0.6276], ["N", 0.831, 0.8513, 0.9146], ["O", 0.9894, 0.4776, 0.627], ["Nb", 0.5046, 0.8443, 0.9352], ["O", 0.6035, 0.3634, 0.7405], ["O", 0.1634, 0.1665, 0.6715], ["O", 0.817, 0.6769, 0.9653], ["O", 0.3366, 0.8056, 0.9174], ["O", 0.159, 0.4845, 0.9156], ["Nb", 0.2486, 0.9186, 0.7362], ["O", 0.2346, 0.5916, 0.8036], ["Nb", 0.903, 0.1664, 0.7138], ["O", 0.5144, 0.5241, 0.9638], ["O", 0.6551, 0.8268, 0.9647], ["Nb", 0.0504, 0.4761, 0.8293], ["Mg", 0.5331, 0.4983, 0.7393], ["O", 0.8954, 0.5772, 0.7526], ["Nb", 0.5, 0.6795, 0.6522], ["N", 0.6544, 0.8418, 0.6274], ["Mg", 0.5806, 0.9597, 0.7112], ["Nb", 0.9791, 0.1665, 0.8117], ["Nb", 0.6759, 0.0123, 0.6486], ["Nb", 0.7623, 0.8429, 0.7647], ["O", 0.1842, 0.3358, 0.964], ["O", 0.8064, 0.2623, 0.7281], ["O", 0.1579, 0.0423, 0.9113], ["Nb", 0.6941, 0.1989, 0.9359], ["O", 0.1526, 0.8651, 0.6277], ["O", 0.365, 0.3468, 0.9146], ["O", 0.2638, 0.5833, 0.7365], ["O", 0.9017, 0.4427, 0.8597], ["O", 0.8303, 0.1644, 0.6243], ["Mg", 0.3297, 0.4847, 0.9393], ["Nb", 0.6907, 0.6785, 0.9362], ["O", 0.5088, 0.3271, 0.6711], ["O", 0.6666, 0.3151, 0.9644], ["Nb", 0.6627, 0.5082, 0.6512], ["O", 0.0929, 0.7771, 0.7126], ["N", 0.1612, 0.8243, 0.9627], ["Nb", 0.7812, 0.4259, 0.7281], ["O", 0.7024, 0.6905, 0.7335], ["O", 0.6527, 0.3373, 0.6267], ["O", 0.0196, 0.5187, 0.9642], ["Mg", 0.3178, 0.3301, 0.6495], ["O", 0.8173, 0.1734, 0.9636], ["Nb", 0.224, 0.435, 0.7084], ["O", 0.0808, 0.2402, 0.7329], ["O", 0.0154, 0.2822, 0.8479], ["N", 0.7938, 0.7408, 0.797], ["Nb", 0.9008, 0.7519, 0.7114]]}, "structure_after_r2scan": {"lattice_angstrom": [[9.228, 5.328, 0.0], [-9.228, 5.328, 0.0], [0.0, 0.0, 46.399]], "sites_fractional": [["Si", 0.998, 0.4966, 0.5931], ["Si", 0.1626, 0.8368, 0.5937], ["Si", 0.9984, 0.9998, 0.5897], ["Si", 0.166, 0.3323, 0.5904], ["Si", 0.3338, 0.6653, 0.5913], ["Si", 0.3324, 0.1641, 0.5905], ["Si", 0.5, 0.4992, 0.59], ["Si", 0.6655, 0.833, 0.5896], ["Si", 0.499, 0.0011, 0.5906], ["Si", 0.6668, 0.3329, 0.5903], ["Si", 0.832, 0.6628, 0.5899], ["Si", 0.8331, 0.1673, 0.589], ["C", 0.1659, 0.6684, 0.5801], ["C", 0.3312, 0.998, 0.5778], ["C", 0.167, 0.1656, 0.577], ["C", 0.3332, 0.4996, 0.577], ["C", 0.4984, 0.8335, 0.5772], ["C", 0.4989, 0.3317, 0.5772], ["C", 0.6667, 0.6666, 0.577], ["C", 0.8322, 0.9996, 0.5767], ["C", 0.666, 0.1668, 0.5768], ["C", 0.8336, 0.4983, 0.5771], ["C", 0.9973, 0.8317, 0.5775], ["C", 0.0001, 0.3328, 0.5769], ["Si", 0.1664, 0.6673, 0.5377], ["Si", 0.3326, 0.9991, 0.5367], ["Si", 0.1669, 0.1665, 0.5364], ["Si", 0.3332, 0.4999, 0.5364], ["Si", 0.4993, 0.8333, 0.5364], ["Si", 0.4996, 0.3329, 0.5364], ["Si", 0.6666, 0.6666, 0.5362], ["Si", 0.8332, 0.9998, 0.5361], ["Si", 0.6665, 0.167, 0.5362], ["Si", 0.8337, 0.4994, 0.5365], ["Si", 0.9997, 0.8326, 0.5366], ["Si", 0.0, 0.3335, 0.5365], ["C", 0.1667, 0.5, 0.5229], ["C", 0.3333, 0.8333, 0.5229], ["C", 0.1667, 1.0, 0.5229], ["C", 0.3333, 0.3333, 0.5229], ["C", 0.5, 0.6667, 0.5229], ["C", 0.5, 0.1667, 0.5229], ["C", 0.6667, 0.5, 0.5229], ["C", 0.8333, 0.8333, 0.5229], ["C", 0.6667, 1.0, 0.5229], ["C", 0.8333, 0.3333, 0.5229], ["C", 0.0, 0.6667, 0.5229], ["C", 0.0, 0.1667, 0.5229], ["Si", 0.1667, 0.5, 0.4821], ["Si", 0.3333, 0.8333, 0.4821], ["Si", 0.1667, 1.0, 0.4821], ["Si", 0.3333, 0.3333, 0.4821], ["Si", 0.5, 0.6667, 0.4821], ["Si", 0.5, 0.1667, 0.4821], ["Si", 0.6667, 0.5, 0.4821], ["Si", 0.8333, 0.8333, 0.4821], ["Si", 0.6667, 1.0, 0.4821], ["Si", 0.8333, 0.3333, 0.4821], ["Si", 0.0, 0.6667, 0.4821], ["Si", 0.0, 0.1667, 0.4821], ["C", 0.1667, 0.6667, 0.4685], ["C", 0.3333, 0.0, 0.4685], ["C", 0.1667, 0.1667, 0.4685], ["C", 0.3333, 0.5, 0.4685], ["C", 0.5, 0.8333, 0.4685], ["C", 0.5, 0.3333, 0.4685], ["C", 0.6667, 0.6667, 0.4685], ["C", 0.8333, 0.0, 0.4685], ["C", 0.6667, 0.1667, 0.4685], ["C", 0.8333, 0.5, 0.4685], ["C", 0.0, 0.8333, 0.4685], ["C", 0.0, 0.3333, 0.4685], ["Si", 0.1667, 0.6667, 0.4278], ["Si", 0.3333, 0.0, 0.4278], ["Si", 0.1667, 0.1667, 0.4278], ["Si", 0.3333, 0.5, 0.4278], ["Si", 0.5, 0.8333, 0.4278], ["Si", 0.5, 0.3333, 0.4278], ["Si", 0.6667, 0.6667, 0.4278], ["Si", 0.8333, 0.0, 0.4278], ["Si", 0.6667, 0.1667, 0.4278], ["Si", 0.8333, 0.5, 0.4278], ["Si", 0.0, 0.8333, 0.4278], ["Si", 0.0, 0.3333, 0.4278], ["C", 1.0, 0.5, 0.4144], ["C", 0.1667, 0.8333, 0.4144], ["C", 0.0, 0.0, 0.4144], ["C", 0.1667, 0.3333, 0.4144], ["C", 0.3333, 0.6667, 0.4144], ["C", 0.3333, 0.1667, 0.4144], ["C", 0.5, 0.5, 0.4144], ["C", 0.6667, 0.8333, 0.4144], ["C", 0.5, 1.0, 0.4144], ["C", 0.6667, 0.3333, 0.4144], ["C", 0.8333, 0.6667, 0.4144], ["C", 0.8333, 0.1667, 0.4144], ["Si", 1.0, 0.5, 0.3736], ["Si", 0.1667, 0.8333, 0.3736], ["Si", 0.0, 0.0, 0.3736], ["Si", 0.1667, 0.3333, 0.3736], ["Si", 0.3333, 0.6667, 0.3736], ["Si", 0.3333, 0.1667, 0.3736], ["Si", 0.5, 0.5, 0.3736], ["Si", 0.6667, 0.8333, 0.3736], ["Si", 0.5, 1.0, 0.3736], ["Si", 0.6667, 0.3333, 0.3736], ["Si", 0.8333, 0.6667, 0.3736], ["Si", 0.8333, 0.1667, 0.3736], ["C", 0.1667, 0.6667, 0.36], ["C", 0.3333, 0.0, 0.36], ["C", 0.1667, 0.1667, 0.36], ["C", 0.3333, 0.5, 0.36], ["C", 0.5, 0.8333, 0.36], ["C", 0.5, 0.3333, 0.36], ["C", 0.6667, 0.6667, 0.36], ["C", 0.8333, 0.0, 0.36], ["C", 0.6667, 0.1667, 0.36], ["C", 0.8333, 0.5, 0.36], ["C", 0.0, 0.8333, 0.36], ["C", 0.0, 0.3333, 0.36], ["H", 0.1667, 0.6667, 0.3369], ["H", 0.3333, 0.0, 0.3369], ["H", 0.1667, 0.1667, 0.3369], ["H", 0.3333, 0.5, 0.3369], ["H", 0.5, 0.8333, 0.3369], ["H", 0.5, 0.3333, 0.3369], ["H", 0.6667, 0.6667, 0.3369], ["H", 0.8333, 0.0, 0.3369], ["H", 0.6667, 0.1667, 0.3369], ["H", 0.8333, 0.5, 0.3369], ["H", 0.0, 0.8333, 0.3369], ["H", 0.0, 0.3333, 0.3369], ["Si", 0.0038, 0.5019, 0.9996], ["Si", 0.1663, 0.8333, 0.9998], ["Si", 0.0003, 0.0019, 0.0005], ["Si", 0.1697, 0.3335, 0.9983], ["Si", 0.3331, 0.6664, 0.0003], ["Si", 0.3337, 0.1671, 0.0009], ["Si", 0.5025, 0.5036, 0.9994], ["Si", 0.6652, 0.832, 0.0003], ["Si", 0.5022, 0.9997, 0.0001], ["Si", 0.6671, 0.331, 0.9998], ["Si", 0.8316, 0.6677, 0.0007], ["Si", 0.8332, 0.1684, 0.9997], ["C", 0.1678, 0.6676, 0.014], ["C", 0.3348, 0.0003, 0.013], ["C", 0.1672, 0.1665, 0.0136], ["C", 0.3348, 0.5009, 0.0132], ["C", 0.4996, 0.8331, 0.0136], ["C", 0.5017, 0.3351, 0.0127], ["C", 0.6669, 0.6677, 0.0143], ["C", 0.8326, 0.0009, 0.0129], ["C", 0.6668, 0.1662, 0.0139], ["C", 0.8342, 0.5001, 0.0124], ["C", 0.9999, 0.8343, 0.0132], ["C", 0.0013, 0.3334, 0.0125], ["Si", 0.1669, 0.6666, 0.0543], ["Si", 0.3335, 0.9996, 0.054], ["Si", 0.1667, 0.1668, 0.0541], ["Si", 0.3335, 0.5001, 0.0538], ["Si", 0.4997, 0.833, 0.0543], ["Si", 0.5004, 0.3339, 0.0539], ["Si", 0.6662, 0.6667, 0.0545], ["Si", 0.8331, 0.0002, 0.054], ["Si", 0.6667, 0.1665, 0.0543], ["Si", 0.8334, 0.4997, 0.0538], ["Si", 0.0001, 0.8335, 0.0541], ["Si", 0.0003, 0.3333, 0.0536], ["C", 0.1667, 0.5, 0.0677], ["C", 0.3333, 0.8333, 0.0677], ["C", 0.1667, 1.0, 0.0677], ["C", 0.3333, 0.3333, 0.0677], ["C", 0.5, 0.6667, 0.0677], ["C", 0.5, 0.1667, 0.0677], ["C", 0.6667, 0.5, 0.0677], ["C", 0.8333, 0.8333, 0.0677], ["C", 0.6667, 1.0, 0.0677], ["C", 0.8333, 0.3333, 0.0677], ["C", 0.0, 0.6667, 0.0677], ["C", 0.0, 0.1667, 0.0677], ["Si", 0.1667, 0.5, 0.1085], ["Si", 0.3333, 0.8333, 0.1085], ["Si", 0.1667, 1.0, 0.1085], ["Si", 0.3333, 0.3333, 0.1085], ["Si", 0.5, 0.6667, 0.1085], ["Si", 0.5, 0.1667, 0.1085], ["Si", 0.6667, 0.5, 0.1085], ["Si", 0.8333, 0.8333, 0.1085], ["Si", 0.6667, 1.0, 0.1085], ["Si", 0.8333, 0.3333, 0.1085], ["Si", 0.0, 0.6667, 0.1085], ["Si", 0.0, 0.1667, 0.1085], ["C", 0.1667, 0.6667, 0.1221], ["C", 0.3333, 0.0, 0.1221], ["C", 0.1667, 0.1667, 0.1221], ["C", 0.3333, 0.5, 0.1221], ["C", 0.5, 0.8333, 0.1221], ["C", 0.5, 0.3333, 0.1221], ["C", 0.6667, 0.6667, 0.1221], ["C", 0.8333, 0.0, 0.1221], ["C", 0.6667, 0.1667, 0.1221], ["C", 0.8333, 0.5, 0.1221], ["C", 0.0, 0.8333, 0.1221], ["C", 0.0, 0.3333, 0.1221], ["Si", 0.1667, 0.6667, 0.1628], ["Si", 0.3333, 0.0, 0.1628], ["Si", 0.1667, 0.1667, 0.1628], ["Si", 0.3333, 0.5, 0.1628], ["Si", 0.5, 0.8333, 0.1628], ["Si", 0.5, 0.3333, 0.1628], ["Si", 0.6667, 0.6667, 0.1628], ["Si", 0.8333, 0.0, 0.1628], ["Si", 0.6667, 0.1667, 0.1628], ["Si", 0.8333, 0.5, 0.1628], ["Si", 0.0, 0.8333, 0.1628], ["Si", 0.0, 0.3333, 0.1628], ["C", 1.0, 0.5, 0.1762], ["C", 0.1667, 0.8333, 0.1762], ["C", 0.0, 0.0, 0.1762], ["C", 0.1667, 0.3333, 0.1762], ["C", 0.3333, 0.6667, 0.1762], ["C", 0.3333, 0.1667, 0.1762], ["C", 0.5, 0.5, 0.1762], ["C", 0.6667, 0.8333, 0.1762], ["C", 0.5, 1.0, 0.1762], ["C", 0.6667, 0.3333, 0.1762], ["C", 0.8333, 0.6667, 0.1762], ["C", 0.8333, 0.1667, 0.1762], ["Si", 1.0, 0.5, 0.2171], ["Si", 0.1667, 0.8333, 0.2171], ["Si", 0.0, 0.0, 0.2171], ["Si", 0.1667, 0.3333, 0.2171], ["Si", 0.3333, 0.6667, 0.2171], ["Si", 0.3333, 0.1667, 0.2171], ["Si", 0.5, 0.5, 0.2171], ["Si", 0.6667, 0.8333, 0.2171], ["Si", 0.5, 1.0, 0.2171], ["Si", 0.6667, 0.3333, 0.2171], ["Si", 0.8333, 0.6667, 0.2171], ["Si", 0.8333, 0.1667, 0.2171], ["C", 0.1667, 0.6667, 0.2307], ["C", 0.3333, 0.0, 0.2307], ["C", 0.1667, 0.1667, 0.2307], ["C", 0.3333, 0.5, 0.2307], ["C", 0.5, 0.8333, 0.2307], ["C", 0.5, 0.3333, 0.2307], ["C", 0.6667, 0.6667, 0.2307], ["C", 0.8333, 0.0, 0.2307], ["C", 0.6667, 0.1667, 0.2307], ["C", 0.8333, 0.5, 0.2307], ["C", 0.0, 0.8333, 0.2307], ["C", 0.0, 0.3333, 0.2307], ["H", 0.1667, 0.6667, 0.2537], ["H", 0.3333, 0.0, 0.2537], ["H", 0.1667, 0.1667, 0.2537], ["H", 0.3333, 0.5, 0.2537], ["H", 0.5, 0.8333, 0.2537], ["H", 0.5, 0.3333, 0.2537], ["H", 0.6667, 0.6667, 0.2537], ["H", 0.8333, 0.0, 0.2537], ["H", 0.6667, 0.1667, 0.2537], ["H", 0.8333, 0.5, 0.2537], ["H", 0.0, 0.8333, 0.2537], ["H", 0.0, 0.3333, 0.2537], ["O", 0.9965, 0.0076, 0.965], ["O", 0.6938, 0.5215, 0.9134], ["Nb", 0.8785, 0.7798, 0.8315], ["O", 0.8237, 0.9804, 0.7842], ["O", 0.8277, 0.0679, 0.6766], ["O", 0.5376, 0.7283, 0.7714], ["O", 0.5173, 0.9976, 0.9643], ["O", 0.7543, 0.9493, 0.7294], ["Nb", 0.3501, 0.175, 0.9257], ["O", 0.5419, 0.8302, 0.6765], ["O", 0.6521, 0.6367, 0.6743], ["O", 0.5165, 0.6762, 0.9204], ["O", 0.8906, 0.954, 0.8396], ["Nb", 0.4595, 0.1238, 0.6587], ["O", 0.0522, 0.8217, 0.8147], ["O", 0.5977, 0.1038, 0.6808], ["O", 0.3588, 0.6622, 0.6266], ["O", 0.521, 0.1742, 0.9158], ["N", 0.0097, 0.6474, 0.9075], ["O", 0.3996, 0.8849, 0.7277], ["O", 0.9705, 0.5468, 0.8048], ["O", 0.7921, 0.5033, 0.6901], ["O", 0.9325, 0.8217, 0.7463], ["Nb", 0.3476, 0.5698, 0.7729], ["Nb", 0.8465, 0.5243, 0.8906], ["O", 0.3425, 0.3297, 0.7215], ["O", 0.6504, 0.0085, 0.9176], ["N", 0.9432, 0.8732, 0.6819], ["O", 0.8241, 0.6393, 0.8595], ["O", 0.2907, 0.9942, 0.6792], ["Nb", 0.9851, 0.0166, 0.925], ["O", 0.3332, 0.1604, 0.6266], ["O", 0.1571, 0.7674, 0.7628], ["Nb", 0.1491, 0.6796, 0.9398], ["O", 0.9877, 0.176, 0.9042], ["O", 0.3336, 0.6716, 0.9641], ["O", 0.8367, 0.3327, 0.9097], ["O", 0.9992, 0.0042, 0.6251], ["Mg", 0.2306, 0.202, 0.7583], ["O", 0.1676, 0.3309, 0.6253], ["O", 0.8135, 0.6381, 0.6255], ["O", 0.3373, 0.1647, 0.9653], ["N", 0.5138, 0.0184, 0.6283], ["Nb", 0.979, 0.6864, 0.781], ["Nb", 0.1038, 0.9849, 0.6561], ["O", 0.2557, 0.0486, 0.7426], ["Nb", 0.0287, 0.3581, 0.8895], ["O", 0.3859, 0.4217, 0.7733], ["O", 0.3388, 0.4949, 0.6752], ["O", 0.0313, 0.3274, 0.69], ["O", 0.9683, 0.2922, 0.7957], ["O", 0.1731, 0.4746, 0.8584], ["Mg", 0.0062, 0.3281, 0.6464], ["O", 0.1312, 0.1483, 0.7967], ["N", 0.5116, 0.5046, 0.6278], ["N", 0.8308, 0.84, 0.9157], ["O", 0.9885, 0.4772, 0.6272], ["Nb", 0.5056, 0.8385, 0.9356], ["O", 0.5967, 0.318, 0.7366], ["O", 0.1689, 0.1675, 0.6722], ["O", 0.8154, 0.6706, 0.9656], ["O", 0.337, 0.8008, 0.9176], ["O", 0.1576, 0.4762, 0.9152], ["Nb", 0.2317, 0.8853, 0.7272], ["O", 0.2292, 0.5503, 0.8031], ["Nb", 0.8995, 0.1292, 0.7137], ["O", 0.5137, 0.5194, 0.9641], ["O", 0.6525, 0.8217, 0.9648], ["Nb", 0.0432, 0.4316, 0.8276], ["Mg", 0.5255, 0.4522, 0.7396], ["O", 0.8752, 0.533, 0.7492], ["Nb", 0.5027, 0.6697, 0.6524], ["N", 0.6549, 0.8357, 0.6273], ["Mg", 0.5811, 0.9493, 0.7111], ["Nb", 0.9645, 0.122, 0.8107], ["Nb", 0.6691, 0.0005, 0.648], ["Nb", 0.7488, 0.8013, 0.7635], ["O", 0.1834, 0.3339, 0.9642], ["O", 0.8011, 0.2231, 0.7278], ["O", 0.161, 0.0302, 0.9118], ["Nb", 0.6931, 0.1908, 0.9366], ["O", 0.1506, 0.8635, 0.6283], ["O", 0.3613, 0.3383, 0.9146], ["O", 0.2553, 0.5291, 0.7358], ["O", 0.9197, 0.4325, 0.8596], ["O", 0.8269, 0.1585, 0.6251], ["Mg", 0.3305, 0.4792, 0.9397], ["Nb", 0.6892, 0.6675, 0.9362], ["O", 0.5036, 0.3141, 0.6699], ["O", 0.6683, 0.3114, 0.9644], ["Nb", 0.669, 0.4985, 0.6501], ["O", 0.0579, 0.7322, 0.7081], ["N", 0.1621, 0.8202, 0.9629], ["Nb", 0.7738, 0.3864, 0.7236], ["O", 0.6813, 0.6486, 0.7321], ["O", 0.6571, 0.3346, 0.626], ["O", 0.0223, 0.5168, 0.9644], ["Mg", 0.3221, 0.3245, 0.6479], ["O", 0.8183, 0.1698, 0.9639], ["Nb", 0.222, 0.3886, 0.7063], ["O", 0.0759, 0.1999, 0.7327], ["O", 0.9851, 0.2355, 0.8459], ["N", 0.7863, 0.6973, 0.7944], ["Nb", 0.8734, 0.7214, 0.7069]]}, "definitions": "The barrier for holes is the channel's valence edge less the insulator's, and that for electrons is the insulator's conduction edge less the channel's. By our own rule, the glass's valence edge passes over one filled level for every 20 anions, which in oxides usually puts it 0.2 to 0.7 eV under the highest, and with nitrogen can put it further. Its conduction edge passes over up to as many empty levels that are spread over fewer than ten atoms.", "run_times": ["r²SCAN and HSE06 on the channel's crystal (8 atoms): 8 s on 16 vCPUs (Intel Xeon).", "melt, quench and vibrations of the glass with PET-MAD, 6 runs (105 atoms): 1,628 to 2,137 s each on 4 vCPUs (AMD EPYC).", "r²SCAN relaxation of the glass in the DFT code, 6 runs (105 atoms): 255 to 582 s each on 16 vCPUs (AMD EPYC, Intel Xeon).", "levels of the glass in the DFT code, once with HSE06 and twice with dielectric-dependent PBE0, 6 runs (105 atoms): 247 to 848 s each on 16 vCPUs (AMD EPYC, Intel Xeon).", "melt and quench of the insulator on the channel with PET-MAD, 10 runs (272 atoms): 800 to 2,025 s each on 16 vCPUs (AMD EPYC, Intel Xeon).", "r²SCAN relaxation of the stack in the DFT code, 10 runs (368 atoms): 185 to 612 s each on 16 vCPUs (AMD EPYC, Intel Xeon)."]}